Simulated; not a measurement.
{"formula": "RbTiO(AsO4)", "space_group": "Pna2_1", "property": "spin–orbit splittings at the band edges", "method": {"name": "r²SCAN with spin–orbit coupling", "program": "dft", "known_error": "In our tests on 11 semiconductors with no atom heavier than tellurium, r²SCAN's split-off energies were typically 5% under the measured ones (in Carrier and Wei, arXiv:cond-mat/0403409), while its gaps are usually too narrow, and its spin splittings have had only one test against measurement (Sakano et al., arXiv:1205.3005)."}, "notes": ["The bands, and so the gap, were made self-consistent with spin–orbit coupling, with no atom moved.", "The remaining notes are on the crystal's structure and ground state.", "In a wide-gap oxide of Ti, V, Nb, Ta, Mo or W, the gap in r²SCAN is typically 0 to 15% below the measured edge of absorption, by our tests."], "structure": {"cell": {"a": 13.274, "b": 6.7, "c": 10.761}, "sites": [["Rb", "4a", 0.1098, 0.1922, 0], ["Rb", "4a", 0.1182, 0.782, 0.2475], ["Ti", "4a", 0.128, 0.5043, 0.5678], ["Ti", "4a", 0.2473, 0.7649, 0.8186], ["As", "4a", 0.0005, 0.3312, 0.313], ["As", "4a", 0.1797, 0.0066, 0.5604], ["O", "4a", 0.0104, 0.537, 0.6795], ["O", "4a", 0.0129, 0.4925, 0.43], ["O", "4a", 0.1003, 0.8208, 0.8348], ["O", "4a", 0.1047, 0.1887, 0.2921], ["O", "4a", 0.1073, 0.2061, 0.5928], ["O", "4a", 0.1096, 0.8053, 0.5242], ["O", "4a", 0.2178, 0.5624, 0.6828], ["O", "4a", 0.2178, 0.4495, 0.4335], ["O", "4a", 0.2414, 0.5441, 0.9382], ["O", "4a", 0.2429, 0.4618, 0.1819]], "relaxed_in": "r²SCAN", "starting_structure": "a measured one from the Crystallography Open Database"}, "values": {"r²SCAN_gap_without_the_coupling_eV": 3.61, "r²SCAN_gap_with_the_coupling_eV": 3.61, "valence_top_at": "Γ", "conduction_bottom_at": "Γ", "valence_spin_splitting_meV": 0, "valence_spin_splitting_coefficient_α_eV_Å": "under 0.05", "conduction_spin_splitting_meV": 0, "conduction_spin_splitting_coefficient_α_eV_Å": "under 0.05"}, "ground_state": {"method": "r²SCAN", "program": "dft", "energy_above_hull_meV_per_atom": 0, "magnetic_order": "none"}, "notes_on_the_results": {"notes": ["Without the coupling, neither edge is a threefold level that lies clear of the other bands, so no split-off energy is given.", "Spins at the valence edge: the band's two branches lie within 1 meV of each other. Near Γ they have no splitting that is linear in k, or one with a coefficient under 0.05 eV Å.", "Spins at the conduction edge: the band's two branches lie within 1 meV of each other. Near Γ they have no splitting that is linear in k, or one with a coefficient under 0.05 eV Å. The fit gives about 0.013, which is too small to be resolved here."]}, "run_times": {"this_property": ["r²SCAN+SOC single point with band energies (64 atoms, 12 k-points, with a search for the band edges over many further k-points): 6.6 min on 16 vCPUs (AMD EPYC)."]}}